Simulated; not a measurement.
{"formula": "CrSnS2", "space_group": "C2/m", "property": "electric field gradients and quadrupole couplings", "method": {"name": "r²SCAN", "program": "dft", "known_error": "In our tests on 74 crystals, none a known magnet or with a U, 83 quadrupole couplings lay typically 10% from the measured ones, but small ones can be far off, and in four salts with nearly degenerate d orbitals Fe's Mössbauer splittings were mostly 1.6 to 3 times too large."}, "notes": ["The gradients are for atoms at rest. Vzz is the tensor's principal value of largest size. A coupling is the size of eQVzz/h, for the isotope's tabulated quadrupole moment Q (Stone, IAEA, INDC(NDS)-0833, 2021).", "Spin–orbit coupling is left out, which can move the gradients at and beside Sn. In our tests it moved some heavy elements' by next to nothing, and Bi's in Bi₂Se₃ by over half.", "The remaining notes are on the crystal's structure and ground state.", "Without a U, r²SCAN can turn an insulating sulfide or selenide with moments into a metal, as r²SCAN did GaV₄S₈ in our tests, though most such metals had no gap in HSE06 either.", "r²SCAN can give a metal moments that are too large, or that the real one lacks, and can choose the wrong order."], "caution": "Some of these results are doubtful; see the notes after them.", "values": {"sites": {"Cr": {"Vzz_1e21_V_per_m2": 0.77, "asymmetry": 0.52, "isotope": "53Cr", "quadrupole_coupling_size_MHz": 2.79, "highest_NQR_line_MHz": 1.46}, "Sn": {"Vzz_1e21_V_per_m2": 4.23, "asymmetry": 0.36}, "S": {"Vzz_1e21_V_per_m2": 4.04, "asymmetry": 0.05, "isotope": "33S", "quadrupole_coupling_size_MHz": 6.78, "highest_NQR_line_MHz": 3.39}}}, "structure": {"cell": {"a": 5.95, "b": 3.471, "c": 8.324, "beta": 103.74}, "sites": [["Cr", "2a", 0, 0, 0], ["Sn", "2d", 0, 0.5, 0.5], ["S", "4i", 0.3887, 0, 0.1614]], "relaxed_in": "r²SCAN", "starting_structure": "a calculated one from the Alexandria database"}, "ground_state": {"method": "r²SCAN", "program": "dft", "energy_above_hull_meV_per_atom": 39, "magnetic_order": "antiferromagnetic"}, "notes_on_the_results": {"notes": ["Among the atoms of S, Vzz lies along 2 different directions.", "By Löwdin's projections, S's p orbital along the axis of Vzz holds 1.49 electrons, and the two across it 1.60 each on average. These counts move charge from anions to cations, so they compare only between sites with like neighbours, and to about 0.03 electron. In our tests an imbalance of under 0.2 electron followed the gradient poorly.", "At Cr and Sn, a coarser mesh of k-points may change the gradient by up to a quarter, or by 0.04 × 10²¹ V/m² where it is small.", "The gradients are those of the magnetic state, whose order, uneven filling of the orbitals or slight distortion can give a site a gradient or an asymmetry that the structure's symmetry forbids. Where it makes a site's atoms differ, the largest is given. Vzz runs from +3.88 to +4.04 at S and from +2.76 to +4.23 at Sn. An NQR line leaves out the hyperfine field of that order, which would split it.", "The remaining notes are on the crystal's structure and ground state.", "The crystal's structure is within 0.1 Å of space group R-3m.", "The crystal's relaxation began in space group C2/c with 8 atoms in the primitive cell, and ended within 0.03 Å of the higher symmetry of space group C2/m.", "In its magnetic order, a distortion shifts atoms by up to 0.03 Å, which is averaged out in the structure that is given."]}, "run_times": {"this_property": ["r²SCAN single point with electric field gradients, 2 runs (32 atoms, spin-polarised): 56 s (84 k-points) and 1.7 min (160 k-points) on 16 vCPUs (Intel Xeon).", "r²SCAN single point (32 atoms, 192 k-points, spin-polarised): 2.5 min on 16 vCPUs (Intel Xeon).", "Together these used 83 vCPU-minutes."]}}